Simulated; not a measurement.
{"formula": "SbCl3F2", "space_group": "I-4", "property": "band gap under pressure", "method": {"name": "r²SCAN+rVV10, from cells of slightly less and more volume with the shape and atoms relaxed, at 0 K", "program": "dft", "known_error": "In our tests of r²SCAN on nine mostly stiff crystals without moments, the gap's dE/d ln V was on average 1.0 eV from the measured one and its dE/dP 7 meV per GPa, though a soft crystal's error per GPa can be many times that."}, "notes": ["Its molecules, chains or layers are only weakly bound to one another, so the modulus, and any slope per GPa, is rough.", "The slopes leave out spin–orbit coupling, which can change them.", "The remaining notes are on the crystal's structure and ground state.", "In a crystal of molecules, the gap in r²SCAN+rVV10 was typically 35 to 45% narrower than by G₀W₀ in our tests."], "caution": "Some of these results are doubtful; see the notes after them.", "values": {"gap_slope_with_pressure_meV_per_GPa": -57.5, "gap_slope_with_log_volume_eV": 0.64, "least_direct_gap_slope_with_log_volume_eV": 0.46, "hydrostatic_bulk_modulus_GPa": 11.1}, "structure": {"cell": {"a": 12.787, "c": 7}, "sites": [["Sb", "8g", 0.0459, 0.2234, 0.0198], ["Cl", "8g", 0.04, 0.1838, 0.3403], ["Cl", "8g", 0.0649, 0.635, 0.0166], ["Cl", "8g", 0.1941, 0.7049, 0.4908], ["F", "8g", 0.0394, 0.2056, 0.7536], ["F", "8g", 0.0798, 0.8786, 0.0037]], "relaxed_in": "r²SCAN+rVV10", "starting_structure": "a measured one from the Crystallography Open Database"}, "ground_state": {"method": "r²SCAN+rVV10", "program": "dft", "energy_above_hull_meV_per_atom": 0, "band_gap_eV": 2.44, "band_gap_with_spin_orbit_eV": 2.44, "magnetic_order": "none"}, "notes_on_the_results": {"notes": ["With 2% less and more volume (steps of 0.02 in ln V), and the shape and atoms relaxed, the pressure changes by +0.24 and −0.20 GPa, which is a bulk modulus of 11.1 GPa. Each 1% of volume changes a by 0.34% and c by 0.32%.", "The r²SCAN+rVV10 gap changes by −12 meV when squeezed and by +14 meV when stretched, so dE/d ln V is 0.64 eV and dE/dP is −57.5 meV per GPa.", "The least direct gap changes by −10 meV when squeezed and by +9 meV when stretched, so its dE/d ln V is 0.46 eV and its dE/dP is −41.6 meV per GPa.", "A slope of under 1 eV in the volume is within the method's error, so even its sign is unsure.", "The remaining notes are on the crystal's structure and ground state.", "Its volume ends 8% smaller and its cell's c ends 8% shorter than in the measured structure from which it began. The calculation leaves out thermal and zero-point expansion."]}, "run_times": {"this_property": ["r²SCAN+rVV10 relaxation in a fixed cell, 5 runs (24 atoms, 81 k-points): from 13 s (1 step) to 2.4 min (6 steps) on 16 vCPUs, summing to 5.5 min.", "r²SCAN+rVV10 single point with band energies, 3 runs (24 atoms, 24 k-points): from 16 s to 23 s (both of those: bands at 35 k-points) on 16 vCPUs (Intel Xeon), summing to 59 s.", "Together these used 1.7 vCPU-hours."]}}